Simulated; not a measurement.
{"formula": "Ag2MgInF7", "space_group": "Imma", "property": "dielectric response", "method": {"name": "r²SCAN perturbation theory, at 0 K", "program": "dft", "known_error": "In our tests against measurements, in r²SCAN, electronic permittivities under 5, in transition metals' compounds, were typically 10% off (4 crystals)."}, "notes": ["The indices and the reflectance, at normal incidence, hold well below the gap and above the vibrations, and the polarisability is by Clausius and Mossotti's relation. A single permittivity is a mean over directions, and the single index and the reflectance follow from the mean electronic permittivity. The principal indices are listed lowest first, and the birefringence is their spread.", "Tensors have x along a and y in the plane of a and b, and a Born tensor is that of the atom at its site's listed position, with a row for each direction of the field. An element's sites are numbered in the structure's order.", "The listed frequencies are harmonic, at Γ and transverse, with each degenerate set given once, and a negative one is imaginary. Stability away from Γ wasn't calculated.", "The remaining notes are on the crystal's structure and ground state.", "r²SCAN puts Cu's and Ag's filled d levels too high, so such a compound's gap is typically 1 to 2 eV too narrow, and can close."], "caution": "Some of these results are doubtful; see the notes after them.", "structure": {"cell": {"a": 7.466, "b": 10.582, "c": 7.803}, "sites": [["Ag", "4a", 0, 0, 0], ["Ag", "4c", 0.25, 0.25, 0.25], ["Mg", "4d", 0.25, 0.25, 0.75], ["In", "4b", 0, 0, 0.5], ["F", "4e", 0, 0.25, 0.8153], ["F", "8h", 0, 0.1012, 0.269], ["F", "16j", 0.2073, 0.1191, 0.5709]], "relaxed_in": "r²SCAN", "starting_structure": "a calculated one from the Materials Cloud three-dimensional crystals database, as copied in the data set Massive Atomic Diversity"}, "values": {"static_permittivity": null, "electronic_permittivity": 2.48, "ionic_permittivity": null, "refractive_index": 1.58, "principal_refractive_indices": [1.567, 1.573, 1.589], "birefringence": 0.022, "reflectance_below_the_gap": 0.05, "electronic_polarisability_Å3_per_formula_unit": 12.2, "static_permittivity_tensor": null, "electronic_permittivity_tensor": [[2.52, 0, 0], [0, 2.48, 0], [0, 0, 2.45]], "born_charges_e": [{"site": "Ag1", "mean": 1.36, "tensor": [[1.48, 0, 0], [0, 1.24, 0.13], [0, 0.17, 1.37]]}, {"site": "Ag2", "mean": 1.34, "tensor": [[1.49, 0, -0.13], [0, 1.43, 0], [-0.12, 0, 1.11]]}, {"site": "Mg", "mean": 2.13, "tensor": [[1.97, 0, 0.13], [0, 2.2, 0], [-0.03, 0, 2.23]]}, {"site": "In", "mean": 3.12, "tensor": [[3.25, 0, 0], [0, 3.06, -0.28], [0, -0.35, 3.05]]}, {"site": "F1", "mean": -1.13, "tensor": [[-1.26, 0, 0], [0, -1.13, 0], [0, 0, -1.0]]}, {"site": "F2", "mean": -1.16, "tensor": [[-1.03, 0, 0], [0, -1.13, 0.14], [0, 0.15, -1.32]]}, {"site": "F3", "mean": -1.13, "tensor": [[-1.22, -0.17, -0.09], [-0.17, -1.13, -0.14], [-0.06, -0.12, -1.03]]}], "infrared_active_frequencies_cm-1": [-14, -13, 13, 37, 53, 58, 62, 68, 95, 105, 113, 115, 121, 137, 138, 177, 184, 186, 206, 234, 245, 248, 254, 278, 368, 378, 380, 411, 418, 454, 486, 497, 512, 561], "permittivity_that_each_adds": null, "other_optical_frequencies_cm-1": [36, 49, 62, 84, 120, 122, 155, 156, 157, 158, 165, 187, 201, 202, 204, 219, 270, 271, 295, 299, 369, 376, 388, 402, 406, 507, 515, 520, 534], "highest_polar_longitudinal_frequency_cm-1": 588}, "ground_state": {"method": "r²SCAN", "program": "dft", "energy_above_hull_meV_per_atom": 9, "magnetic_order": "none"}, "notes_on_the_results": {"notes": ["The static permittivity is too unsure to count as a result. A polar vibration, at 14i cm⁻¹, is too near zero to tell whether the crystal would distort, since for such a vibration a real frequency under 20 cm⁻¹ can't be told from an imaginary one. From the electrons and the real vibrations alone, the static permittivity would be 6.39 along a, 34.5 along b and 11.8 along c, with a mean of 17.6.", "The lowest optical vibration's kinetic energy is 88% Ag, and the highest one's 66% F and 33% Mg.", "By site, the lowest vibration's kinetic energy is 64% Ag2 and 23% Ag1.", "The structure's symmetry forbids piezoelectricity."]}, "run_times": {"this_property": ["r²SCAN DFPT Γ-point phonons, permittivity and Born charges with their ground state (22 atoms, 48 k-points, further k-points of its own for the field's response): 1.9 min on 16 vCPUs (AMD EPYC)."]}}